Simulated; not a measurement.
{"formula": "Rb3CrF7", "space_group": "P4/mbm", "property": "relaxed structure and formation energy", "method": {"name": "r²SCAN+U (U = 1 eV on Cr)", "program": "dft", "known_error": "On oxides and halides with a U in our tests, it missed measured formation enthalpies by 0.03 eV per atom and volumes by 1% on average. Its competing phases and elements may have used one too. Put on one zero, their energies agreed within 0.13 meV per atom in nine of ten, but about one magnetic run in fifty ended in another state."}, "notes": ["A learned potential took the relaxation's first steps, and DFT finished it. No distortion of lower symmetry was looked for, except any that an order of spins or orbitals brings, so the crystal may be unstable against one.", "The hull is built from a list of measured and predicted phases of these elements, in the same method. Most of those were relaxed by a learned potential and then loosely by DFT, which in a few left the potential's cell as it was.", "The energies of the metals with a U, and of O₂, F₂ and Cl₂, each have a shift that is fitted to measured formation enthalpies.", "In our tests on fluorides of Cr and Co, the method favoured the metal's higher valence by about 0.2 eV per metal atom, which bears on the energy above the hull.", "A label such as Rb1 counts that element's sites, in the structure's order.", "The formation energy is relative to bcc Rb, Cr's fitted energy and F₂'s fitted energy.", "Our list of phases has no other structure of this formula, so none was compared.", "In our tests on five chlorides and bromides, the gap in r²SCAN with a U was up to 1.5 eV too narrow. We have tested no fluoride, whose gap may be several eV too narrow.", "r²SCAN+U can choose the wrong magnetic order, or give one to a crystal that really has none."], "caution": "Some of these results are doubtful; see the notes after them.", "values": {"formation_energy_eV_per_atom": -2.962, "energy_above_hull_meV_per_atom": 2, "band_gap_eV": 1.04, "gap_is_direct": true, "least_direct_gap_eV": 1.04, "density_g_per_cm3": 3.87, "volume_Å3_per_atom": 17.2, "magnetic_order": "antiferromagnetic", "kind_of_order_is_decided_in_this_method": false, "net_moment_μB_per_formula_unit": 0.0, "dimensions_of_bonding": 3, "is_polar": false, "nearest_neighbours_Å": {"Cr–F": 1.81, "Rb–F": 2.78}, "neighbours": {"Rb1": "6 F (2 at 2.92 and 4 at 3.01 Å) [RbF₆ octahedron; 8 more F at 3.51 Å]", "Rb2": "10 F (2 at 2.78, 4 at 2.93 and 4 at 2.99 Å)", "Cr": "6 F (4 at 1.81 and 2 at 1.86 Å) [CrF₆ octahedron]", "F1": "6 Rb (2 at 2.92 and 4 at 2.93 Å)", "F2": "1 Cr at 1.86 Å and 4 Rb (2 at 2.93 and 2 at 3.01 Å)", "F3": "1 Cr at 1.81 Å and 3 Rb (1 at 2.78 and 2 at 2.99 Å)"}, "shortest_distances_of_other_pairs_Å": {"Rb–Cr": 3.64}, "lowest_mixture_of_other_formulas": [{"formula": "Rb2CrF6", "space_group": "P-3m1", "share_of_atoms": 0.818, "formation_energy_eV_per_atom": -2.983, "structure_is_from": "OQMD"}, {"formula": "RbF", "space_group": "Fm-3m", "share_of_atoms": 0.182, "formation_energy_eV_per_atom": -2.881, "structure_is_from": "the Materials Project"}], "energy_above_that_mixture_meV_per_atom": 2}, "measured": ["Measured at an unlisted temperature: a = 8.084 Å and c = 5.902 Å (Hofmann and Hoppe, Zeitschrift für anorganische und allgemeine Chemie 458, 151, 1979; COD 1531506). The relaxed volume is 1.9% smaller. In the measured cell, the relaxed fractional coordinates put every atom within 0.06 Å of its measured place.", "Measured: volume 17.53 Å³/atom (diffraction)."], "structure": {"cell": {"a": 8.054, "c": 5.835}, "sites": [["Rb", "2a", 0, 0, 0], ["Rb", "4h", 0.1909, 0.6909, 0.5], ["Cr", "2d", 0, 0.5, 0], ["F", "2b", 0, 0, 0.5], ["F", "4g", 0.1632, 0.6632, 0], ["F", "8k", 0.3891, 0.8891, 0.2222]], "relaxed_in": "r²SCAN+U (U = 1 eV on Cr)", "before_relaxation": {"source": "a measured one from the Crystallography Open Database", "space_group": "P4/mbm", "cell": {"a": 8.084, "c": 5.902}, "sites": [["Rb", "2a", 0, 0, 0], ["Rb", "4h", 0.195, 0.695, 0.5], ["Cr", "2d", 0, 0.5, 0], ["F", "2b", 0, 0, 0.5], ["F", "4g", 0.1636, 0.6636, 0], ["F", "8k", 0.3843, 0.8843, 0.224]]}}, "notes_on_the_results": {"notes": ["The lowest orders that were compared lie within 1 meV per magnetic atom of each other, so in this method the crystal would order only below about 10 K, if at all, unless other pairs of spins couple more strongly.", "The relaxed crystal is itself among the listed phases, one from the Materials Project, and the Materials Project or the COD lists a sample in its space group.", "The magnetic order is undecided, since the lowest states are too close to rank with confidence.", "Occupations of the d shells' natural orbitals, out of 1 for each spin, with U = 1 eV on Cr: Cr, majority 0.97 × 2, 0.36, 0.31, 0.27 and minority 0.29, 0.28, 0.19, 0.15 × 2.", "The electrons with a U may settle in several states, and this is the lowest that a search found in this cell.", "The band gap is direct, at Γ."]}, "run_times": {"relaxation_and_ground_state": ["r²SCAN+U single point, 9 runs (22 atoms): from 13 s (24 k-points, light settings) to 36 s (36 k-points, spin-polarised, light settings) on 4 vCPUs (AMD EPYC), summing to 3.9 min.", "r²SCAN+U single point, 6 runs (spin-polarised): from 27 s (44 atoms, 12 k-points, light settings) to 49 s (22 atoms, 175 k-points) on 16 vCPUs (AMD EPYC), summing to 3.2 min.", "r²SCAN+U search for the lowest filling of the orbitals, 2 runs (22 atoms, 8 k-points, spin-polarised, light settings): 2.5 to 4.5 min each on 4 vCPUs (AMD EPYC).", "r²SCAN+U relaxation (22 atoms, 48 k-points, spin-polarised, 11 steps): 86 s on 16 vCPUs (AMD EPYC).", "r²SCAN+U single point with band energies, 2 runs (22 atoms, 175 k-points, spin-polarised): 23 s (bands at 17 k-points) and 32 s (bands at 80 k-points) on 16 vCPUs (AMD EPYC).", "Together these used 2.2 vCPU-hours."]}}